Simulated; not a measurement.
{"material": "amorphous SiO₂/largely crystalline HfO₂ with an oxide layer of 75% Ca and 25% Sr", "family": "dipole layers between amorphous silica and largely crystalline hafnia", "design": {"dopant": "Sr", "codopant": "Ca", "share": 75}, "added_cations_1e14_per_cm2": {"Ca": 5.44, "Sr": 1.81}, "method": "Learned potentials made this structure. NEP89 quenched the two films, and PET-MAD relaxed them, and then, with every mass set to 25 u, melted the middle of the stack at 5000 K, held it at 3200 K for 4.5 ps, cooled it to 1400 K in 9 ps and then to 100 K, and relaxed it. r²SCAN at 500 eV (PAW, Γ point, dipole correction) then relaxed it for up to 12 steps, towards 0.12 eV/Å. Atoms tagged 0 stayed where the potentials put them, and those tagged 2 moved as one body. The undoped stacks' and crystalline oxides' values were calculated beforehand in the DFT code, with the same PAW files. A threshold shift is the vacuum step of a blank, which is the same stack with a layer of HfO₂, less this stack's.", "check_against_measurements": "This method missed its check: for six elements, differences between mean shifts were 0.32 V off, where 0.25 was allowed and predicting no change gives 0.44. That supports a large change's direction, and not its size. The other quantities are unchecked. No measured shift was compared for Ca. Measured with Sr alone, in other stacks: the most negative of five caps of unknown dose (Kirsch et al., Applied Physics Letters, 2008), whose shifts were 0.25 to 0.6 V in size (Sivasubramani et al., VLSI Symposium 2007).", "limits": "There is no silicon channel, gate metal or fixed charge, and the layer was put at the interface by hand. The potentials have no explicit long-range electrostatics. PET-MAD's energies favour large dipoles more than r²SCAN's do, so it probably exaggerates differences between layers. The slab's free faces can set its gap. The melt's height is fixed by an assumed volume for each oxide, which the added thickness mostly repeats.", "note": "This is one small glass. Its step scatters from glass to glass by 0.6 to 1.2 V, depending on the layer, so only the mean of many is a prediction. A state's shares are as the DFT code divides it among the atoms, and another division would give other shares.", "zero_of_the_shifts": "The blank only adds HfO₂ to HfO₂, which should shift nothing, yet its vacuum step lies 0.26 ± 0.05 V from that of the stack with no layer, for an unknown cause. So the zero of these shifts is unsure by about that much, and those from the blank were mostly more negative than the measured ones.", "threshold_shift_of_all_cells_V": {"mean": -0.994, "standard_error": 0.088, "cells": 128, "mean_from_the_stack_with_no_layer": -0.729}, "r2SCAN": {"vacuum_step_hafnia_less_silica_eV": -1.949, "slab_gap_eV": 4.016, "highest_filled_state_shares": {"Si": 0.0, "O": 0.94, "Hf": 0.02, "Sr": 0.01, "Ca": 0.03}, "lowest_empty_state_shares": {"Si": 0.0, "O": 0.4, "Hf": 0.6, "Sr": 0.0, "Ca": 0.0}, "threshold_shift_V": 0.017, "largest_force_left_eV_per_angstrom": 0.083, "dopants": {"Ca": {"effective_coordination_number": 4.34, "oxygen_bond_angstrom": 2.299, "share_of_its_oxygens_on_Si": 0.64, "share_of_its_oxygens_on_Hf": 0.45}, "Sr": {"effective_coordination_number": 4.37, "oxygen_bond_angstrom": 2.576, "share_of_its_oxygens_on_Si": 0.33, "share_of_its_oxygens_on_Hf": 0.78}}, "Si_O_Si_bridges": 44, "oxygens_on_one_Si": 9, "O_O_bonds": 0}, "structure_from_the_learned_potentials": {"cell_angstrom": [10.5, 10.5, 29.0], "elements": "Si O O O O Si Si O O O Si O Si O O Si Si O Si Si O O O O O O O Si O O Si O O O O O O O Si O Si Si O O Si O Si O O O O Si O O O O Si O O O Si O O Si O O Si O O Si Si Si O Hf Hf O O O O O O O O Hf O Hf O O O O O Hf O Hf O Hf O O O O O Hf Hf O O Hf Hf O O O O O Hf Hf O O O O Hf Hf O O O O Hf Hf O O O O Hf Hf O O Hf Hf O Hf Hf O O O Hf O Sr Ca O Sr O O O O Ca O O Ca Ca Ca Ca O", "tags": "0000010110110111001010101011001011000011011001010110110111100001101001002212221211111122212121211221211122121112221111221221121112222221122122111111111111111111", "positions_angstrom": [[2.89, 8.423, 5.861], [7.888, 6.806, 6.21], [8.286, 2.009, 7.188], [9.665, 8.575, 5.713], [4.387, 8.602, 5.286], [7.435, 4.12, 13.761], [6.776, 9.222, 8.743], [5.3, 4.325, 10.354], [8.38, 6.42, 16.916], [8.072, 8.752, 7.879], [1.215, 8.9, 11.229], [0.145, 7.778, 11.734], [1.938, 3.24, 6.928], [7.323, 10.448, 9.625], [8.072, 7.961, 11.949], [9.446, 8.1, 12.794], [1.843, 8.073, 8.402], [3.144, 2.26, 6.449], [6.228, 10.146, 13.247], [1.388, 6.0, 6.403], [6.373, 2.07, 10.587], [4.971, 0.527, 5.696], [5.083, 6.732, 16.469], [1.742, 9.541, 5.504], [3.365, 4.193, 15.125], [8.966, 5.626, 8.398], [7.429, 0.281, 12.292], [9.971, 5.245, 13.605], [0.643, 9.047, 7.861], [0.4, 2.81, 6.624], [10.456, 1.133, 10.254], [2.182, 4.626, 6.166], [6.164, 6.275, 11.707], [7.702, 2.882, 14.784], [7.006, 9.18, 5.451], [5.868, 2.868, 6.14], [1.496, 6.551, 7.935], [10.315, 5.756, 6.106], [5.217, 4.938, 11.84], [6.368, 8.085, 9.866], [8.16, 8.385, 6.285], [7.522, 0.981, 10.844], [8.738, 4.51, 12.728], [10.125, 0.452, 6.234], [8.85, 5.644, 6.774], [3.766, 2.433, 10.173], [0.329, 9.528, 6.323], [2.05, 8.283, 9.976], [4.987, 1.571, 8.2], [9.025, 1.648, 10.851], [1.022, 5.279, 13.058], [9.874, 1.693, 7.205], [0.277, 10.139, 10.726], [5.654, 8.82, 12.39], [2.157, 7.042, 5.426], [6.91, 9.633, 14.612], [6.528, 7.846, 11.466], [2.054, 4.515, 10.764], [9.812, 9.303, 13.763], [5.635, 9.435, 7.616], [4.702, 1.822, 6.607], [6.578, 3.609, 8.502], [3.113, 8.473, 7.478], [2.328, 4.532, 12.355], [1.267, 1.999, 10.67], [1.97, 3.516, 8.513], [2.297, 3.107, 10.009], [10.328, 1.296, 8.69], [8.047, 4.34, 6.31], [5.34, 2.734, 9.487], [7.188, 3.207, 7.032], [5.518, 9.542, 6.003], [3.481, 2.211, 21.886], [10.481, 0.741, 23.279], [1.659, 7.95, 17.834], [6.977, 2.21, 21.891], [5.226, 4.698, 23.656], [5.232, 7.139, 23.707], [0.321, 6.573, 18.712], [5.233, 9.948, 23.652], [9.873, 4.031, 17.721], [5.075, 0.731, 13.308], [8.615, 9.011, 19.988], [3.406, 10.077, 19.613], [3.64, 8.923, 17.966], [10.358, 4.752, 19.486], [10.478, 4.739, 21.699], [10.475, 7.462, 21.894], [10.486, 9.99, 21.695], [5.128, 0.752, 19.605], [1.734, 9.945, 23.65], [3.514, 5.49, 16.492], [3.478, 4.739, 21.701], [3.625, 4.737, 19.574], [10.479, 2.213, 21.893], [7.099, 4.662, 19.625], [1.828, 8.801, 19.942], [3.479, 7.46, 21.897], [8.727, 4.698, 23.655], [3.157, 6.405, 18.525], [6.983, 7.458, 21.888], [2.354, 0.61, 16.551], [8.448, 4.486, 16.437], [5.498, 5.95, 19.493], [1.733, 1.886, 23.703], [3.482, 0.74, 23.278], [5.582, 2.156, 18.226], [8.725, 7.143, 23.714], [3.973, 3.932, 17.815], [10.291, 8.916, 17.76], [8.745, 3.468, 20.107], [3.485, 9.985, 21.696], [6.979, 5.992, 23.283], [8.727, 3.328, 22.182], [5.304, 3.437, 20.02], [1.836, 9.264, 16.196], [8.551, 6.022, 19.7], [7.272, 5.356, 14.779], [6.978, 0.743, 23.282], [8.729, 8.578, 22.179], [5.206, 8.738, 20.065], [1.727, 4.695, 23.655], [8.733, 9.951, 23.647], [6.945, 3.79, 17.745], [6.842, 9.975, 19.519], [1.728, 8.576, 22.179], [10.005, 4.455, 15.0], [2.233, 0.816, 18.67], [1.923, 6.658, 16.198], [5.227, 1.891, 23.709], [5.228, 3.33, 22.181], [5.232, 8.576, 22.18], [1.723, 7.137, 23.709], [6.98, 9.988, 21.698], [10.474, 5.991, 23.285], [5.086, 7.534, 18.346], [1.733, 3.959, 19.938], [1.73, 3.328, 22.179], [3.476, 5.99, 23.286], [6.913, 8.467, 18.032], [8.727, 1.891, 23.708], [6.98, 4.736, 21.7], [8.98, 7.605, 18.47], [4.489, 1.386, 16.833], [8.946, 0.506, 15.293], [7.743, 4.989, 9.951], [3.774, 5.336, 12.466], [10.413, 0.404, 19.294], [2.408, 3.052, 12.893], [2.734, 1.242, 14.741], [6.058, 3.952, 12.877], [7.312, 0.958, 18.287], [4.702, 2.38, 14.773], [2.16, 9.299, 12.445], [0.561, 1.42, 16.374], [1.4, 3.098, 14.969], [2.997, 0.906, 12.507], [1.422, 8.168, 14.378], [6.974, 7.486, 15.448], [9.56, 6.801, 13.822]]}, "structure_after_r2SCAN": {"cell_angstrom": [10.5, 10.5, 29.0], "elements": "Si O O O O Si Si O O O Si O Si O O Si Si O Si Si O O O O O O O Si O O Si O O O O O O O Si O Si Si O O Si O Si O O O O Si O O O O Si O O O Si O O Si O O Si O O Si Si Si O Hf Hf O O O O O O O O Hf O Hf O O O O O Hf O Hf O Hf O O O O O Hf Hf O O Hf Hf O O O O O Hf Hf O O O O Hf Hf O O O O Hf Hf O O O O Hf Hf O O Hf Hf O Hf Hf O O O Hf O Sr Ca O Sr O O O O Ca O O Ca Ca Ca Ca O", "tags": "0000010110110111001010101011001011000011011001010110110111100001101001002212221211111122212121211221211122121112221111221221121112222221122122111111111111111111", "positions_angstrom": [[2.89, 8.423, 5.861], [7.888, 6.806, 6.21], [8.286, 2.009, 7.188], [9.665, 8.575, 5.713], [4.387, 8.602, 5.286], [7.306, 4.234, 13.809], [6.776, 9.222, 8.743], [5.28, 4.364, 10.352], [8.153, 6.618, 16.948], [8.072, 8.752, 7.879], [1.216, 8.904, 11.218], [0.126, 7.796, 11.7], [1.938, 3.24, 6.928], [7.309, 10.442, 9.65], [8.053, 8.009, 11.907], [9.423, 8.143, 12.752], [1.843, 8.073, 8.402], [3.144, 2.26, 6.449], [6.17, 10.218, 13.252], [1.388, 6.0, 6.403], [6.361, 2.093, 10.587], [4.971, 0.527, 5.696], [4.813, 6.927, 16.525], [1.742, 9.541, 5.504], [3.142, 4.392, 15.155], [8.966, 5.626, 8.398], [7.38, 0.362, 12.32], [9.878, 5.284, 13.632], [0.643, 9.047, 7.861], [0.4, 2.81, 6.624], [10.45, 1.143, 10.255], [2.182, 4.626, 6.166], [6.13, 6.328, 11.709], [7.55, 3.034, 14.88], [7.006, 9.18, 5.451], [5.868, 2.868, 6.14], [1.496, 6.551, 7.935], [10.315, 5.756, 6.106], [5.158, 5.013, 11.823], [6.342, 8.088, 9.854], [8.16, 8.385, 6.285], [7.506, 1.004, 10.847], [8.626, 4.561, 12.78], [10.125, 0.452, 6.234], [8.85, 5.644, 6.774], [3.761, 2.46, 10.157], [0.329, 9.528, 6.323], [2.061, 8.29, 9.973], [4.987, 1.571, 8.2], [9.019, 1.645, 10.855], [0.924, 5.129, 13.067], [9.874, 1.693, 7.205], [0.291, 10.154, 10.716], [5.635, 8.885, 12.378], [2.157, 7.042, 5.426], [6.84, 9.707, 14.622], [6.501, 7.893, 11.461], [2.008, 4.527, 10.762], [9.768, 9.377, 13.695], [5.635, 9.435, 7.616], [4.702, 1.822, 6.607], [6.578, 3.609, 8.502], [3.113, 8.473, 7.478], [2.325, 4.576, 12.344], [1.248, 2.026, 10.697], [1.97, 3.516, 8.513], [2.287, 3.122, 10.014], [10.328, 1.296, 8.69], [8.047, 4.34, 6.31], [5.334, 2.75, 9.48], [7.188, 3.207, 7.032], [5.518, 9.542, 6.003], [3.208, 2.51, 21.94], [10.207, 1.04, 23.334], [1.377, 8.181, 17.876], [6.703, 2.51, 21.945], [4.952, 4.997, 23.71], [4.958, 7.438, 23.761], [0.038, 6.833, 18.754], [4.959, 10.247, 23.706], [9.649, 4.245, 17.807], [4.998, 0.78, 13.34], [8.344, 9.278, 20.031], [3.135, 10.339, 19.654], [3.366, 9.197, 17.988], [10.086, 5.023, 19.552], [10.204, 5.038, 21.753], [10.202, 7.761, 21.948], [10.212, 10.289, 21.749], [4.845, 1.019, 19.61], [1.46, 10.244, 23.704], [3.248, 5.673, 16.541], [3.204, 5.038, 21.755], [3.362, 5.006, 19.633], [10.205, 2.512, 21.947], [6.826, 4.926, 19.672], [1.55, 9.077, 19.983], [3.205, 7.759, 21.951], [8.453, 4.997, 23.709], [2.887, 6.667, 18.584], [6.709, 7.757, 21.942], [2.168, 0.802, 16.561], [8.266, 4.67, 16.49], [5.226, 6.22, 19.535], [1.459, 2.186, 23.757], [3.208, 1.04, 23.332], [5.328, 2.421, 18.243], [8.451, 7.442, 23.768], [3.705, 4.162, 17.889], [9.994, 9.168, 17.786], [8.472, 3.751, 20.166], [3.211, 10.284, 21.75], [6.706, 6.291, 23.337], [8.454, 3.627, 22.236], [5.046, 3.712, 20.074], [1.538, 9.478, 16.246], [8.274, 6.298, 19.755], [7.141, 5.522, 14.763], [6.704, 1.042, 23.336], [8.455, 8.877, 22.233], [4.92, 9.007, 20.104], [1.453, 4.994, 23.709], [8.459, 10.25, 23.701], [6.716, 4.051, 17.79], [6.57, 10.231, 19.561], [1.454, 8.875, 22.233], [9.868, 4.58, 15.07], [1.978, 1.066, 18.68], [1.69, 6.88, 16.248], [4.953, 2.19, 23.763], [4.954, 3.63, 22.235], [4.958, 8.875, 22.234], [1.449, 7.436, 23.763], [6.706, 10.287, 21.752], [10.2, 6.29, 23.339], [4.799, 7.789, 18.383], [1.464, 4.242, 20.009], [1.456, 3.628, 22.233], [3.202, 6.289, 23.34], [6.637, 8.702, 18.078], [8.453, 2.19, 23.762], [6.706, 5.035, 21.754], [8.688, 7.852, 18.501], [4.28, 1.667, 16.812], [8.875, 0.572, 15.283], [7.664, 5.082, 9.922], [3.711, 5.478, 12.406], [10.148, 0.644, 19.336], [2.617, 3.117, 12.878], [2.565, 1.296, 14.704], [5.934, 4.037, 12.916], [7.058, 1.216, 18.36], [4.485, 2.557, 14.67], [2.146, 9.307, 12.444], [0.408, 1.647, 16.312], [1.254, 3.192, 14.84], [2.956, 0.914, 12.482], [1.322, 8.358, 14.422], [6.71, 7.608, 15.484], [9.561, 6.861, 13.784]]}, "run_times": ["melt and quench of 2 cells with the learned potential PET-MAD, 64 runs (160 atoms): 1,913 to 5,039 s each on 4 vCPUs (AMD EPYC, Intel Xeon).", "r²SCAN relaxation, 128 runs (160 atoms): 140 to 830 s each on 16 vCPUs (AMD EPYC, Intel Xeon).", "HSE06 single point, 4 runs (160 atoms): 437 to 638 s each on 16 vCPUs (AMD EPYC)."]}